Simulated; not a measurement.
{"material": "TiAl(101) on WSi₂(110) (molybdenum disilicide structure)", "family": "metal films on ceramics with which they would react", "design": {"metal": "TiAl(101)", "substrate": "WSi2(110)"}, "interface": "TiAl(101) on WSi₂(110) (molybdenum disilicide structure)", "metal_structure": "L1₀", "model": "A clean film on a clean face, at 0 K. It is strained to a common cell with at least six of its atoms to a layer, and never to a smaller one or a multiple of that, even where the two lattices match, so it usually meets the face at many different sites. The work of adhesion is the work to part them, or twice the metal's surface energy if that is less. The contact angle follows from it by the Young–Dupré equation.", "method": "r²SCAN+rVV10 with PAW at 450 eV, in the DFT code. The learned potential PET-MAD searched for the face's reconstruction and the film's placing, and DFT relaxed the lowest that it found, with the ceramic's lower half held and the film's outer layers rigid. There is no dipole correction. Each material's crystal and surface energy, and an insulator's band edges, were calculated once beforehand, and aren't among this design's timed runs.", "check_against_measurements": {"summary": "This method failed its check. On 45 pairs that would react, changes in the work of adhesion were 1.3 J/m² from those of liquid drops, mostly read at second hand, where 0.45 was allowed and predicting none gives 0.94. Under half of the large changes had the right sign. The drops' works were divided by 0.78, for temperature. A real drop lies on the products of its reaction, while this film lies on the unreacted crystal. The angle was not scored, and the height and any barrier are unchecked.", "properties": {}}, "known_limit": "The work to part is the strained film's, while the metal's surface energy is the unstrained one. The contact angle, the cap on the work of adhesion and any interface energy therefore mix the two, and may be biased where the strain changes the film's area by over 5%, as it does in this cell. The size of that bias wasn't calculated.", "warnings": ["The film is perfectly ordered, and none of its elements is let gather at a face. Its contact angle is only formal."], "work_of_adhesion_J_per_m2": 3.77, "work_to_part_J_per_m2": 3.77, "work_to_part_before_sides_relax_J_per_m2": 4.08, "work_to_part_by_PET_MAD_J_per_m2": 3.38, "given_back_as_sides_relax_J_per_m2": {"film": 0.14, "ceramic": 0.17}, "contact_angle_degrees": 33, "metal_surface_energy_J_per_m2": 2.05, "ceramic_surface_energy_mean_of_both_faces_J_per_m2": 2.69, "first_layer_above_highest_ceramic_atom_angstrom": 2.15, "first_layer_to_nearest_ceramic_atom": {"Al–W": {"least_angstrom": 2.62, "mean_angstrom": 2.88, "film_atoms": 7, "film_atoms_near_the_least": 4, "near_means_within_angstrom": 0.35}, "Al–Si": {"least_angstrom": 2.5, "mean_angstrom": 2.64, "film_atoms": 7, "film_atoms_near_the_least": 6, "near_means_within_angstrom": 0.35}, "Ti–W": {"least_angstrom": 2.6, "mean_angstrom": 2.93, "film_atoms": 7, "film_atoms_near_the_least": 4, "near_means_within_angstrom": 0.35}, "Ti–Si": {"least_angstrom": 2.45, "mean_angstrom": 2.58, "film_atoms": 7, "film_atoms_near_the_least": 7, "near_means_within_angstrom": 0.35}}, "in_the_top_angstrom_of_a_cell_of_the_bare_face": "2 Si and 1 W", "area_angstrom2": 106.0, "film_principal_strains": [0.0513, 0.0407], "angle_as_laid_between_film_shortest_in_plane_bond_and_face_shortest_repeat_degrees": 10.9, "k_mesh": [3, 2, 1], "crystals": ["WSi₂ is indexed in I4/mmm, with a = 3.205 Å, c = 7.796 Å, as DFT relaxed it. It started from the Crystallography Open Database's entry 1532195, which PET-MAD relaxed first.", "TiAl is indexed in P4/mmm, with a = 2.806 Å, c = 4.057 Å, as DFT relaxed it. It started from the Materials Project's entry mp-1953, which PET-MAD relaxed first."], "structure_relaxed_by_PET_MAD": {"cell_angstrom": [[-0.049, 7.838, 0.0], [-13.527, 0.0, 0.0], [0.0, 0.0, 27.017]], "elements": ["W", "W", "W", "W", "W", "W", "Si", "Si", "Si", "Si", "Si", "Si", "Si", "Si", "Si", "Si", "Si", "Si", "W", "W", "W", "W", "W", "W", "Si", "Si", "Si", "Si", "Si", "Si", "Si", "Si", "Si", "Si", "Si", "Si", "W", "W", "W", "W", "W", "W", "Si", "Si", "Si", "Si", "Si", "Si", "Si", "Si", "Si", "Si", "Si", "Si", "W", "W", "W", "W", "W", "W", "Si", "Si", "Si", "Si", "Si", "Si", "Si", "Si", "Si", "Si", "Si", "Si", "Ti", "Ti", "Ti", "Ti", "Ti", "Ti", "Ti", "Al", "Al", "Al", "Al", "Al", "Al", "Al", "Ti", "Ti", "Ti", "Ti", "Ti", "Ti", "Ti", "Al", "Al", "Al", "Al", "Al", "Al", "Al", "Ti", "Ti", "Ti", "Ti", "Ti", "Ti", "Ti", "Al", "Al", "Al", "Al", "Al", "Al", "Al", "Ti", "Ti", "Ti", "Ti", "Ti", "Ti", "Ti", "Al", "Al", "Al", "Al", "Al", "Al", "Al"], "positions_angstrom": [[-7.927, 5.877, 5.678], [-5.648, 1.958, 5.678], [-3.418, 5.877, 5.678], [-1.139, 1.958, 5.678], [-12.436, 5.877, 5.678], [-10.157, 1.958, 5.678], [-5.645, 7.204, 5.501], [-3.366, 3.285, 5.501], [-1.136, 7.204, 5.501], [-12.384, 3.285, 5.501], [-10.154, 7.204, 5.501], [-7.875, 3.285, 5.501], [-10.209, 4.55, 5.5], [-7.93, 0.632, 5.5], [-5.7, 4.55, 5.5], [-3.421, 0.632, 5.5], [-1.191, 4.55, 5.5], [-12.439, 0.632, 5.5], [-11.296, 3.919, 7.82], [-9.018, 0.0, 7.82], [-6.788, 3.919, 7.82], [-4.509, 0.0, 7.82], [-2.279, 3.919, 7.82], [0.0, 0.0, 7.82], [-9.04, 5.231, 7.82], [-6.762, 1.312, 7.82], [-4.531, 5.231, 7.82], [-2.253, 1.312, 7.82], [-13.549, 5.231, 7.82], [-11.27, 1.312, 7.82], [-6.814, 6.526, 7.82], [-4.535, 2.607, 7.82], [-2.305, 6.526, 7.82], [-0.026, 2.607, 7.82], [-11.322, 6.526, 7.82], [-9.044, 2.607, 7.82], [-7.927, 5.879, 10.045], [-5.659, 1.966, 10.082], [-3.406, 5.886, 10.07], [-1.138, 1.957, 10.115], [-12.453, 5.871, 10.063], [-10.146, 1.958, 10.073], [-5.675, 7.201, 10.061], [-3.39, 3.259, 10.079], [-1.168, 7.194, 10.105], [-12.422, 3.254, 10.086], [-10.178, 7.185, 10.012], [-7.919, 3.264, 10.072], [-10.178, 4.555, 10.053], [-7.885, 0.657, 10.07], [-5.679, 4.57, 10.021], [-3.381, 0.66, 10.093], [-1.158, 4.557, 10.111], [-12.413, 0.656, 10.081], [-11.294, 3.937, 12.28], [-9.056, 7.775, 12.241], [-6.806, 3.989, 12.259], [-4.557, 7.822, 12.3], [-2.306, 3.887, 12.336], [-13.549, 7.849, 12.337], [-9.082, 5.199, 12.31], [-6.804, 1.313, 12.469], [-4.544, 5.2, 12.153], [-2.298, 1.333, 12.481], [-13.56, 5.267, 12.417], [-11.188, 1.29, 12.33], [-6.776, 6.561, 12.335], [-4.616, 2.628, 12.322], [-2.289, 6.468, 12.379], [0.028, 2.575, 12.473], [-11.314, 6.564, 12.133], [-9.008, 2.607, 12.475], [-12.821, 4.09, 14.616], [-6.805, 2.979, 14.664], [-10.798, 6.315, 14.534], [-14.651, 1.937, 14.742], [-5.011, 5.38, 14.589], [-8.949, 0.914, 14.646], [-2.964, 7.605, 14.62], [-2.111, 4.815, 14.788], [-9.943, 3.618, 14.678], [-13.716, 6.869, 14.789], [-3.836, 2.526, 14.729], [-7.929, 5.857, 14.551], [-11.936, 1.283, 14.753], [-5.818, 0.284, 14.689], [-1.843, 6.442, 16.956], [-9.546, 5.306, 16.874], [-13.444, 0.825, 17.013], [-3.785, 4.208, 16.952], [-7.611, 7.537, 16.868], [-11.501, 3.02, 16.922], [-5.658, 1.95, 16.943], [-14.393, 3.645, 16.949], [-8.578, 2.506, 16.922], [-12.438, 5.837, 16.911], [-2.778, 1.387, 16.954], [-6.65, 4.757, 16.895], [-10.533, 0.218, 16.904], [-4.711, 6.998, 16.919], [-14.114, 5.326, 19.209], [-8.31, 4.207, 19.209], [-12.196, 7.566, 19.209], [-2.506, 3.087, 19.209], [-6.392, 6.446, 19.209], [-10.229, 1.967, 19.209], [-4.425, 0.848, 19.209], [-13.131, 2.527, 19.209], [-7.327, 1.408, 19.209], [-11.212, 4.766, 19.209], [-1.523, 0.288, 19.209], [-5.408, 3.647, 19.209], [-9.294, 7.006, 19.209], [-3.49, 5.886, 19.209], [-12.857, 4.239, 21.517], [-7.053, 3.12, 21.517], [-10.938, 6.479, 21.517], [-14.775, 2.0, 21.517], [-5.134, 5.359, 21.517], [-8.971, 0.88, 21.517], [-3.216, 7.598, 21.517], [-2.232, 4.799, 21.517], [-9.955, 3.68, 21.517], [-13.84, 7.038, 21.517], [-4.151, 2.56, 21.517], [-8.036, 5.919, 21.517], [-11.873, 1.44, 21.517], [-6.069, 0.32, 21.517]]}, "structure_relaxed_by_DFT": {"cell_angstrom": [[-0.049, 7.838, 0.0], [-13.527, 0.0, 0.0], [0.0, 0.0, 27.017]], "elements": ["W", "W", "W", "W", "W", "W", "Si", "Si", "Si", "Si", "Si", "Si", "Si", "Si", "Si", "Si", "Si", "Si", "W", "W", "W", "W", "W", "W", "Si", "Si", "Si", "Si", "Si", "Si", "Si", "Si", "Si", "Si", "Si", "Si", "W", "W", "W", "W", "W", "W", "Si", "Si", "Si", "Si", "Si", "Si", "Si", "Si", "Si", "Si", "Si", "Si", "W", "W", "W", "W", "W", "W", "Si", "Si", "Si", "Si", "Si", "Si", "Si", "Si", "Si", "Si", "Si", "Si", "Ti", "Ti", "Ti", "Ti", "Ti", "Ti", "Ti", "Al", "Al", "Al", "Al", "Al", "Al", "Al", "Ti", "Ti", "Ti", "Ti", "Ti", "Ti", "Ti", "Al", "Al", "Al", "Al", "Al", "Al", "Al", "Ti", "Ti", "Ti", "Ti", "Ti", "Ti", "Ti", "Al", "Al", "Al", "Al", "Al", "Al", "Al", "Ti", "Ti", "Ti", "Ti", "Ti", "Ti", "Ti", "Al", "Al", "Al", "Al", "Al", "Al", "Al"], "positions_angstrom": [[-7.927, 5.877, 5.678], [-5.648, 1.958, 5.678], [-3.418, 5.877, 5.678], [-1.139, 1.958, 5.678], [-12.436, 5.877, 5.678], [-10.157, 1.958, 5.678], [-5.645, 7.204, 5.501], [-3.366, 3.285, 5.501], [-1.136, 7.204, 5.501], [-12.384, 3.285, 5.501], [-10.154, 7.204, 5.501], [-7.875, 3.285, 5.501], [-10.209, 4.55, 5.5], [-7.93, 0.632, 5.5], [-5.7, 4.55, 5.5], [-3.421, 0.632, 5.5], [-1.191, 4.55, 5.5], [-12.439, 0.632, 5.5], [-11.296, 3.919, 7.82], [-9.018, 0.0, 7.82], [-6.788, 3.919, 7.82], [-4.509, 0.0, 7.82], [-2.279, 3.919, 7.82], [0.0, 0.0, 7.82], [-9.04, 5.231, 7.82], [-6.762, 1.312, 7.82], [-4.531, 5.231, 7.82], [-2.253, 1.312, 7.82], [-13.549, 5.231, 7.82], [-11.27, 1.312, 7.82], [-6.814, 6.526, 7.82], [-4.535, 2.607, 7.82], [-2.305, 6.526, 7.82], [-0.026, 2.607, 7.82], [-11.322, 6.526, 7.82], [-9.044, 2.607, 7.82], [-7.927, 5.878, 10.062], [-5.659, 1.969, 10.084], [-3.403, 5.89, 10.083], [-1.138, 1.956, 10.114], [-12.452, 5.863, 10.079], [-10.147, 1.954, 10.071], [-5.678, 7.206, 10.082], [-3.398, 3.26, 10.085], [-1.172, 7.195, 10.132], [-12.424, 3.255, 10.109], [-10.182, 7.176, 10.034], [-7.916, 3.261, 10.096], [-10.17, 4.553, 10.082], [-7.885, 0.667, 10.091], [-5.676, 4.58, 10.039], [-3.38, 0.662, 10.113], [-1.152, 4.554, 10.13], [-12.409, 0.655, 10.084], [-11.283, 3.928, 12.298], [-9.067, 7.783, 12.229], [-6.795, 3.992, 12.262], [-4.559, 7.831, 12.314], [-2.302, 3.875, 12.339], [-13.545, 7.861, 12.348], [-9.079, 5.199, 12.359], [-6.814, 1.315, 12.508], [-4.538, 5.216, 12.18], [-2.3, 1.329, 12.51], [-13.553, 5.281, 12.456], [-11.199, 1.278, 12.294], [-6.777, 6.568, 12.354], [-4.608, 2.643, 12.314], [-2.286, 6.441, 12.428], [0.03, 2.581, 12.492], [-11.322, 6.559, 12.179], [-8.996, 2.603, 12.492], [-12.829, 4.071, 14.622], [-6.81, 2.971, 14.662], [-10.718, 6.253, 14.529], [-14.629, 1.919, 14.725], [-4.982, 5.359, 14.582], [-8.842, 0.884, 14.642], [-2.931, 7.599, 14.593], [-2.109, 4.8, 14.783], [-9.937, 3.581, 14.684], [-13.706, 6.853, 14.78], [-3.838, 2.482, 14.687], [-7.888, 5.826, 14.579], [-11.92, 1.298, 14.703], [-5.82, 0.275, 14.696], [-1.837, 6.425, 16.952], [-9.527, 5.29, 16.859], [-13.444, 0.814, 17.002], [-3.766, 4.181, 16.955], [-7.599, 7.518, 16.879], [-11.481, 3.002, 16.915], [-5.66, 1.956, 16.952], [-14.391, 3.629, 16.943], [-8.569, 2.503, 16.922], [-12.426, 5.841, 16.897], [-2.774, 1.384, 16.935], [-6.634, 4.753, 16.896], [-10.526, 0.215, 16.874], [-4.713, 6.991, 16.907], [-14.133, 5.344, 19.181], [-8.329, 4.224, 19.181], [-12.215, 7.583, 19.181], [-2.525, 3.105, 19.181], [-6.41, 6.464, 19.181], [-10.247, 1.985, 19.181], [-4.443, 0.866, 19.181], [-13.15, 2.545, 19.181], [-7.346, 1.425, 19.181], [-11.231, 4.784, 19.181], [-1.541, 0.306, 19.181], [-5.427, 3.665, 19.181], [-9.313, 7.024, 19.181], [-3.508, 5.904, 19.181], [-12.876, 4.257, 21.489], [-7.072, 3.138, 21.489], [-10.957, 6.496, 21.489], [-14.794, 2.018, 21.489], [-5.153, 5.377, 21.489], [-8.99, 0.898, 21.489], [-3.235, 7.616, 21.489], [-2.251, 4.817, 21.489], [-9.974, 3.697, 21.489], [-13.859, 7.056, 21.489], [-4.17, 2.578, 21.489], [-8.055, 5.937, 21.489], [-11.892, 1.458, 21.489], [-6.088, 0.338, 21.489]]}, "notes_on_the_results": {"warnings": ["By PET-MAD's energies of known phases, these two would react, by 0.15 eV an atom. This is their contact before any new phase has grown."]}, "run_times": ["search of a film's placings with PET-MAD (128 atoms): 98 s on 16 vCPUs (AMD EPYC).", "r²SCAN+rVV10 relaxation of a slab, 5 runs (56 to 128 atoms): 52 to 192 s each on 16 vCPUs (AMD EPYC, Intel Xeon)."]}